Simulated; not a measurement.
{"formula": "Pd4Ag3Au4", "space_group": "Immm", "property": "electric field gradients and quadrupole couplings", "method": {"name": "r²SCAN", "program": "dft", "known_error": "These runs use's own PAW data, which differ from the ground state's."}, "notes": ["The gradients are for atoms at rest. Vzz is the tensor's principal value of largest size. A coupling is the size of eQVzz/h, for the isotope's tabulated quadrupole moment Q (Stone, IAEA, INDC(NDS)-0833, 2021). A site's number counts its element's sites in the structure's order.", "Spin–orbit coupling is left out, which can move the gradients at and beside Au. In our tests it moved some heavy elements' by next to nothing, and Bi's in Bi₂Se₃ by over half."], "caution": "Some of these results are doubtful; see the notes after them.", "structure": {"cell": {"a": 2.816, "b": 4.701, "c": 27.651}, "sites": [["Pd", "4i", 0, 0, 0.0879], ["Pd", "4i", 0, 0, 0.2644], ["Ag", "2b", 0, 0.5, 0.5], ["Ag", "4j", 0.5, 0, 0.3541], ["Au", "4i", 0, 0, 0.445], ["Au", "4j", 0.5, 0, 0.1773]], "relaxed_in": "r²SCAN", "starting_structure": "a calculated one from the Alexandria database"}, "values": {"sites": {"Pd1": {"Vzz_1e21_V_per_m2": null}, "Pd2": {"Vzz_1e21_V_per_m2": null}, "Ag1": {"Vzz_1e21_V_per_m2": -5.06, "asymmetry": 0.39}, "Ag2": {"Vzz_1e21_V_per_m2": 1.91, "asymmetry": 0.09}, "Au1": {"Vzz_1e21_V_per_m2": 8.85, "asymmetry": 0.41, "Vzz_axis": "along c (towards a neighbouring Au)", "isotope": "197Au", "quadrupole_coupling_size_MHz": 117, "highest_NQR_line_MHz": 60.1}, "Au2": {"Vzz_1e21_V_per_m2": 5.16, "asymmetry": 0.12, "Vzz_axis": "along b", "isotope": "197Au", "quadrupole_coupling_size_MHz": 68.3, "highest_NQR_line_MHz": 34.2}}}, "ground_state": {"method": "r²SCAN", "program": "dft", "energy_above_hull_meV_per_atom": 40, "magnetic_order": "none"}, "notes_on_the_results": {"notes": ["In 10²¹ V/m², Vzz comes out as −1.09 (asymmetry 0.72) at Pd1 and +0.5 (asymmetry 0.93) at Pd2. That isn't given as a value, since it changes much with the k-points.", "At Au1, a coarser mesh of k-points changes the gradient by 6%.", "At Au2, a coarser mesh of k-points changes the gradient by 15%.", "By Löwdin's projections in the DFT code, Au1's d orbitals hold 9.78 electrons, and dxy + dx²−y² − (dxz + dyz)/2 − dz² is −0.03, with z along the axis of Vzz; Au2's d orbitals hold 9.76 electrons, and dxy + dx²−y² − (dxz + dyz)/2 − dz² is −0.02, with z along the axis of Vzz. These counts move charge from anions to cations, so they compare only between sites with like neighbours, and to about 0.03 electron. A positive imbalance makes Vzz more positive, but uneven p orbitals, which aren't counted, often outweigh it.", "The gradient at Au1 and Au2 is less sure than the known error says. Those of linear gold(I) were 11 to 38% too small, and those of square-planar gold(III) up to 1.9 mm/s off, most of all where the measured one is near zero.", "At Ag1 and Ag2, a coarser mesh of k-points may change the gradient by up to a quarter, or by 0.04 × 10²¹ V/m² where it is small.", "Where the asymmetry is near 1, Vzz's sign and axis say little."]}, "run_times": {"this_property": ["r²SCAN single point with electric field gradients (11 atoms, 1,152 k-points): 39 s on 4 vCPUs (AMD EPYC).", "r²SCAN single point with electric field gradients on a coarser k-mesh as a check (11 atoms, 480 k-points): 76 s on 4 vCPUs (Intel Xeon).", "r²SCAN single point (11 atoms, 480 k-points): 1.8 min on 4 vCPUs (Intel Xeon).", "Together these used 15 vCPU-minutes."]}}